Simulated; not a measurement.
{"title": "On bare bixbyite Y₂O₃(111), one Y atom takes 2 acac", "sort": "removal by an acid", "process": "A model of a step in thermal atomic layer etching. Materials and reagents are varied systematically, so this pair needn't be a known or workable etch.", "surface": "bare bixbyite Y₂O₃(111). The reacting atom is one of the top Y atoms, chosen for its low coordination. It starts with 5 O as neighbours.", "notation": "Each energy is that of its equation's right side less the left, so it's negative where energy is released. What isn't in square brackets is a gas. acac is acetylacetonate.", "series": [{"series": "On oxides, a metal atom takes 2 acac", "what_changes": "the surface", "here": "bare bixbyite Y₂O₃(111)"}, {"series": "On the (111) face of a bixbyite oxide, a metal atom takes 2 acac", "what_changes": "the compound", "here": "Y₂O₃"}, {"series": "On bare bixbyite Y₂O₃(111), one Y atom takes 2 of an anionic ligand", "what_changes": "the ligand", "here": "acac"}, {"series": "On bare bixbyite Y₂O₃(111), one Y atom takes one acac after another", "what_changes": "their number", "here": 2}], "method": {"slab": "The slab was cut from the bulk crystal, with 3 trilayers, of which the lowest is held. Its back is bare and relaxed. For this record DFT relaxed all but the 40 held atoms of the slab's 120 (Y₄₈O₇₂), in a periodic cell of 14.97 by 14.97 Å at 120° (1.94 nm²) that is 27.5 Å high.", "dft": "Plane-wave PAW DFT in our DFT code, with a cutoff of 570 eV (around which the plane waves fade out), the Γ point alone, Gaussian smearing of 0.02 eV and a dipole correction. Each gas is one molecule in a box, at the same cutoff. Structures were converged on r²SCAN+rVV10's own forces, to 0.03 eV/Å unless a doubt says otherwise, by our optimiser, in which a learned potential only chooses the next point. Each energy is then a single point with a search for lower electronic states, magnetic ones included. The values in HSE06-D3(BJ), rev-vdW-DF2, RPBE and ωB97M-V are such single points on r²SCAN+rVV10's structures, and not those methods' own minima or saddles. RPBE has no dispersion term, so can put a state that dispersion binds, as it does a large adsorbed molecule, far too high.", "search": "Each changed surface was searched with the potential PET-MAD-S 1.6, learned from r²SCAN without spin, with D3(BJ) added, in 432 relaxations from random starts, short hot dynamics, ligands placed anew, hops of anions and hops of protons. Only forms in which every ligand is whole and bonded to the reacting atom, and no other metal atom has moved by over 1.6 Å, were counted. Those counts include a deeper search, from new starts and with more moves of anions, for the surface with 1 acac on its Y atom and 1 H on its O atoms and the surface with 2 acac on its Y atom and 2 H on its O atoms. More starts were then made from these states' forms and their relatives' (with other ligands, or more or fewer, on this slab or a like one), and most were first relaxed and ranked with a second learned potential. Such a start led DFT to the given form of [the surface with 2 acac on its Y atom and 2 H on its O atoms]. This record's counts and times leave out that ranking, and the starts that weren't kept. Molecules' shapes and spins were searched with the learned potential OrbMol-v2. DFT relaxed the lowest one or few of each, and its own lowest is given. A lower form may exist."}, "known_errors": ["This sort missed our check against whether acetylacetone etches oxide powders continuously, a little or not at all, which tests only an order. Over 9 cases, the energy of an atom's whole removal from one flat face in r²SCAN+rVV10 put 7 of 20 like pairs (35%) in the measured order, where the mark was 75% and chance gives 50%. So these energies alone don't tell which oxides an acid etches. No other acid was tested. Split afterwards, 4 of 6 pairs of one valence were right, but only 3 of the other 14. The likely reason is that these energies lack the entropy of the gas that is used up, and so favour a metal that takes more ligands.", "A search with twice the effort and another seed led DFT to a form of one of the changed surfaces over 0.1 eV lower in 11 of 46 repeated cases (by up to 1.33 eV). Those repeats were made without any deeper search. On halides, slabs with 1.5 to 2.1 times the atoms changed 12 cases' energies by 0.076 eV on average (2.1% of their mean size), and by at most 0.22. VASP, on the same structures and where it found the same total moments, changed 26 cases' energies by 0.035 eV on average (1.3% of their mean size), and by at most 0.18. A finer k-mesh changed 24 cases' energies by 0.007 eV on average (0.2% of their mean size), and by at most 0.08.", "With two or more ligands on the atom, one search alone can miss a far lower form. ", "Molecules and crystals passed our check of the changes between like cases, against measured or tabulated enthalpies, which include the vibrations that these energies lack. r²SCAN+rVV10's mean errors, with their shares of the enthalpies' mean size, were 0.17 eV (5%) for 19 sublimations of halides, 0.10 eV (9%) for 13 gaseous dimers and adducts, 0.31 eV (33%) for 9 gas reactions that each exchange two to four F for Cl (half of it from InF₃ alone) and 0.33 eV (35%) for 4 reactions that form gaseous acetylacetonates. In the first two groups its values mostly lie above the enthalpies. On r²SCAN+rVV10's structures the four shares were 4, 8, 50 and 52% in HSE06-D3(BJ); 11, 10, 39 and 46% in rev-vdW-DF2; 43, 42, 41 and 53% in RPBE; 4, 5, 35 and 24% in ωB97M-V.", "Energies are electronic ones, extrapolated to no smearing, with no zero-point, thermal or entropy terms and no spin–orbit coupling. They hold for this slab and coverage, and the slab's size wasn't varied for this case.", "These are differences between minima. No barrier was calculated, nor any decomposition of the ligands, and each gas is the one written molecule, though some would condense or form larger ones."], "values": [{"quantity": "energy to take up the last ligand from its acid", "definition": "[the surface with 1 acac on its Y atom and 1 H on its O atoms] + Hacac → [the surface with 2 acac on its Y atom and 2 H on its O atoms]", "eV": {"r²SCAN+rVV10": -2.56, "HSE06-D3(BJ)": -2.54, "rev-vdW-DF2": -2.23, "RPBE": -1.04, "ωB97M-V": -2.71}, "agreement": "The 4 methods with dispersion agree on the sign, and span 0.48 eV, or 19% of r²SCAN+rVV10's value. RPBE, without dispersion, has the same sign as r²SCAN+rVV10."}], "notes": ["In the search for the surface with 1 acac on its Y atom and 1 H on its O atoms, the learned potential met a form 0.27 eV below its own lowest, in which a ligand was no longer bonded to the reacting atom, and which DFT didn't calculate. That form was passed over, so the state may be metastable.", "In the search for the surface with 2 acac on its Y atom and 2 H on its O atoms, the learned potential met a form 0.59 eV below the given one, in which a ligand was no longer bonded to the reacting atom, and which DFT didn't calculate. That form was passed over, so the state may be metastable.", "With 2 acac, 1 of the surface's own O has changed site. That state's energy includes this, on which the methods can differ much."], "states": {"about": "All of these are r²SCAN+rVV10's, unless a key names another method. An atom's number is its place in the cell, and a bonded neighbour is any atom within about 1.3 times the sum of the covalent radii. A slab's gap and edges are those of the whole thin slab at its k-points, surface states and underside included, so they aren't the material's own. The dipole is the whole cell's, and is positive where its positive end is on top. Numbers differ from state to state. Positions are those of the reacting atom, its ligands and their bonded neighbours, or of the atoms around a vacancy, with the vacuum along +z.", "each": [{"state": "the starting surface", "formula": "Y₄₈O₇₂", "bonded_neighbours_Å": {"Y106": "O115 2.18, O80 2.20, O111 2.24, O109 2.24, O88 2.40"}, "bonds_that_tie_it_to_the_surface_Å": {"Y106": [2.18, 2.2, 2.24, 2.24, 2.4]}, "bader_charges_e": {"Y106": 2.19}, "gap_eV": {"r²SCAN+rVV10": 3.51, "HSE06-D3(BJ)": 4.38}, "band_edges_from_the_vacuum_eV": {"r²SCAN+rVV10": {"highest_filled": -5.7, "lowest_empty": -2.19}, "HSE06-D3(BJ)": {"highest_filled": -6.37, "lowest_empty": -1.99}}, "dipole_e_Å": 0.0, "positions_Å": "O80 9.28 3.36 11.06; O88 9.46 0.75 12.39; Y106 9.36 3.00 13.22; O109 7.29 2.23 13.59; O111 9.39 5.20 13.59; O115 11.37 2.33 13.72"}, {"state": "the surface with 1 acac on its Y atom and 1 H on its O atoms", "formula": "Y₄₈C₅H₈O₇₄", "other_starts_relaxed_by_dft_lie_higher_by_eV": [0.0, 0.0, 0.17], "bonded_neighbours_Å": {"Y106": "O115 2.19, O109 2.22, O80 2.23, O111 2.25, O88 2.43, O128 2.61", "H121": "O118 0.96"}, "bonds_that_tie_it_to_the_surface_Å": {"Y106": [2.19, 2.22, 2.23, 2.25, 2.43]}, "ligands'_bonds_to_metal_atoms_Å": ["acac: O122–Y97 2.41, O122–Y103 2.84, O128–Y99 2.65, O128–Y103 2.85, O128–Y106 2.61"], "rise_from_its_starting_place_Å": 0.02, "bader_charges_e": {"Y106": 2.21, "O122": -1.3, "O128": -1.3, "sum over the ligands": -0.88}, "gap_eV": {"r²SCAN+rVV10": 3.03, "HSE06-D3(BJ)": 4.08}, "dipole_e_Å": 0.56}, {"state": "the surface with 2 acac on its Y atom and 2 H on its O atoms", "formula": "Y₄₈C₁₀H₁₆O₇₆", "other_starts_relaxed_by_dft_lie_higher_by_eV": [0.54, 0.55, 0.7, 0.81, 0.85, 0.89], "bonded_neighbours_Å": {"Y106": "O115 2.17, O109 2.20, O80 2.21, O88 2.22, O143 2.50, O129 2.63", "H121": "O111 0.96", "H122": "O119 0.96"}, "bonds_that_tie_it_to_the_surface_Å": {"Y106": [2.17, 2.2, 2.21, 2.22]}, "ligands'_bonds_to_metal_atoms_Å": ["acac: O123–Y101 2.41, O129–Y101 2.70, O129–Y104 2.56, O129–Y106 2.63", "acac: O137–Y97 2.46, O143–Y99 2.79, O143–Y106 2.50"], "rise_from_its_starting_place_Å": 0.03, "bader_charges_e": {"Y106": 2.19, "O123": -1.28, "O129": -1.32, "O137": -1.3, "O143": -1.29, "sum over the ligands": -1.77}, "gap_eV": {"r²SCAN+rVV10": 2.18, "HSE06-D3(BJ)": 3.2}, "band_edges_from_the_vacuum_eV": {"r²SCAN+rVV10": {"highest_filled": -4.8, "lowest_empty": -2.63}, "HSE06-D3(BJ)": {"highest_filled": -5.46, "lowest_empty": -2.26}}, "dipole_e_Å": 0.95, "positions_Å": "O80 9.29 3.45 11.16; O88 9.56 0.76 12.32; Y97 9.68 -3.35 12.82; Y99 7.53 -0.03 13.15; Y101 11.36 6.57 13.07; Y104 7.51 6.71 13.19; Y106 9.36 2.76 13.25; O109 7.24 2.19 13.40; O111 16.78 5.23 14.36; O115 11.43 2.32 13.74; O119 14.93 2.06 14.26; H121 16.71 5.33 15.32; H122 14.72 2.03 15.20; O123 10.52 7.92 14.88; C124 9.67 7.80 15.80; C125 9.29 9.02 16.58; C126 8.99 6.59 16.13; C127 8.86 5.41 15.41; C128 7.96 4.36 15.98; O129 9.32 5.21 14.20; H130 9.97 9.85 16.38; H131 9.25 8.82 17.65; H132 8.27 9.32 16.28; H133 8.41 6.63 17.04; H134 8.24 3.34 15.69; H135 6.95 4.54 15.58; H136 7.91 4.42 17.07; O137 9.57 -1.66 14.61; C138 10.21 -1.58 15.71; C139 10.69 -2.86 16.32; C140 10.50 -0.37 16.36; C141 9.98 0.89 16.04; C142 10.47 2.07 16.85; O143 9.14 1.12 15.12; H144 11.37 -2.70 17.15; H145 9.82 -3.41 16.69; H146 11.17 -3.49 15.56; H147 11.17 -0.43 17.21; H148 11.25 1.79 17.56; H149 10.86 2.82 16.16; H150 9.63 2.51 17.40"}, {"state": "Hacac", "formula": "C₅H₈O₂", "bonded_neighbours_Å": {"H1": "O8 1.03"}, "bader_charges_e": {"H1": 0.65, "O8": -1.2}}]}, "run_times": ["r²SCAN+rVV10 relaxation in our DFT code, with the learned potential PET-MAD choosing the steps, 13 runs (120 to 150 atoms): 65 to 330 s each on 16 vCPUs (AMD EPYC, Intel Xeon, Intel Xeon Platinum 8488C).", "r²SCAN+rVV10 single point in our DFT code, with a search for lower electronic states, 13 runs (120 to 150 atoms): 155 to 792 s each on 16 vCPUs (AMD EPYC, AMD EPYC 9755, Intel Xeon).", "search for low forms with the learned potential PET-MAD and D3(BJ), 6 runs (122 to 150 atoms): 1,667 to 4,187 s each on 16 vCPUs (AMD EPYC, Intel Xeon).", "search for low forms with the learned potential PET-MAD and D3(BJ) (120 atoms): 2,345 s on 32 vCPUs (AMD EPYC).", "rev-vdW-DF2 single point in our DFT code, with a search for lower electronic states, 3 runs (120 to 150 atoms): 75 to 170 s each on 16 vCPUs (AMD EPYC, AMD EPYC 9755, Intel Xeon).", "RPBE single point in our DFT code, with a search for lower electronic states, 3 runs (120 to 150 atoms): 60 to 97 s each on 16 vCPUs (AMD EPYC, Intel Xeon, Intel Xeon 6975P-C).", "HSE06-D3(BJ) single point in our DFT code, with a search for lower electronic states, 2 runs (120 to 135 atoms): 18 to 20 s each on one H200.", "ωB97M-V single point in our DFT code, with a search for lower electronic states, 2 runs (120 to 135 atoms): 44 to 57 s each on one H200.", "HSE06-D3(BJ) single point in our DFT code, with a search for lower electronic states (150 atoms): 28 s on one H100.", "ωB97M-V single point in our DFT code, with a search for lower electronic states (150 atoms): 57 s on one H100.", "search for a molecule's low forms with the learned potential OrbMol-v2 (15 atoms): 105 s on 8 vCPUs (AMD EPYC).", "r²SCAN+rVV10 relaxation of a molecule in our DFT code, with the learned potential OrbMol-v2 choosing the steps (15 atoms): 28 s on 16 vCPUs (AMD EPYC).", "r²SCAN+rVV10 single point of a molecule in our DFT code, with a search for lower electronic states (15 atoms): 48 s on 8 vCPUs (AMD EPYC).", "rev-vdW-DF2 single point of a molecule in our DFT code, with a search for lower electronic states (15 atoms): 30 s on 8 vCPUs (AMD EPYC).", "RPBE single point of a molecule in our DFT code, with a search for lower electronic states (15 atoms): 18 s on 8 vCPUs (AMD EPYC).", "HSE06-D3(BJ) single point of a molecule in our DFT code, with a search for lower electronic states (15 atoms): 13 s on one H200.", "ωB97M-V single point of a molecule in our DFT code, with a search for lower electronic states (15 atoms): 21 s on one H200."]}